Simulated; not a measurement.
{"formula": "YB2C", "space_group": "Pbam", "property": "surface energy and work function", "of": {"face": "(0 1 0)", "termination": "B, with B at 0.42 Å and C at 0.99 Å beneath it as cut"}, "method": {"name": "r²SCAN on a slab", "program": "dft", "known_error": "In our r²SCAN tests, work functions were 0.2 eV too low on average and up to 0.7 (37 faces of 16 crystals), and five elements' mean surface energies within 21% of measurement; compounds' are untested."}, "notes": ["The surface stress is rough: in our test on one face of a metal, it went from 0.8 to 1.9 N/m with the mesh and the thickness.", "The cut breaks 31.8 Y–B (2.65 to 2.78 Å), 11.9 Y–Y (3.52 to 3.65 Å), 7.9 B–B (1.84 to 2.09 Å) and 7.9 B–C (1.62 Å) bonds per nm², for the two new faces together.", "The slab is bare and stoichiometric. A learned potential (PET-OMat) chose its cut and starting positions, from which r²SCAN relaxed it. A reconstruction may have been missed, and no other thickness was tried."], "values": {"surface_energy_J_per_m2": 2.38, "work_function_eV": 4.04, "tensile_surface_stress_averaged_over_directions_N_per_m": 1.6, "outer_atoms_move_out_from_slab_middle_A": {"B": -0.32}}, "structure": {"cell": {"a": 6.728, "b": 6.84, "c": 3.74}, "sites": [["Y", "4g", 0.1877, 0.1931, 0], ["B", "4h", 0.0971, 0.9056, 0.5], ["B", "4h", 0.152, 0.4672, 0.5], ["C", "4h", 0.0418, 0.6773, 0.5]], "relaxed_in": "r²SCAN", "starting_structure": "a calculated one from the Materials Cloud three-dimensional crystals database, as copied in the data set Massive Atomic Diversity", "slab": {"atoms": 32, "thickness_A": 13.7, "surface_cell": {"a": 3.74, "b": 6.73, "gamma": 90.0}}}, "ground_state": {"method": "r²SCAN", "program": "dft", "energy_above_hull_meV_per_atom": 0, "magnetic_order": "none"}, "run_times": {"this_property": ["The learned potential PET-OMat, first guess at the structure, which DFT may not use (16 atoms): 8 s on 4 vCPUs (AMD EPYC).", "The learned potential PET-OMat, screening and relaxations of candidate slabs, 4 runs (at most 112 atoms): from 53 s (1 face) to 3.7 min (13 faces) on 16 vCPUs (AMD EPYC), summing to 7.4 min.", "r²SCAN relaxation in a fixed cell, 3 runs (cell with vacuum): from 19 s (32 atoms, 60 k-points, 5 steps) to 67 s (80 atoms, 24 k-points, 7 steps) on 16 vCPUs (AMD EPYC), summing to 1.9 min.", "r²SCAN single point, 6 runs: from 13 s (16 atoms, 1,350 k-points) to 61 s (80 atoms, 48 k-points, cell with vacuum) on 16 vCPUs (AMD EPYC), summing to 2.6 min.", "Together these used 3.2 vCPU-hours.", "These runs were for 3 cuts of its faces together."]}}